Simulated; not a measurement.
{"formula": "Dy2Co7B3", "space_group": "P6/mmm", "property": "plasma frequency and Fermi velocity", "method": {"name": "r²SCAN", "program": "Our DFT code and BoltzTraP2 26.3.1", "known_error": "In our tests on 28 metals, its plasma frequencies missed the measured ones by 13% in the median and were mostly too high, most of all in the magnets Fe and FeSn, at 1.7 and 2.6 times the measured."}, "notes": ["BoltzTraP2 interpolated the bands from 2376 irreducible k-points. The sums over the Fermi surface are at 300 K, without spin–orbit coupling. The plasma frequency is Drude's, unscreened. All electrons are taken to have one mean free path λ, which isn't calculated. Correlations that make electrons heavier are left out.", "These are the figures of the magnetic order that is given, and can change much with that order.", "The remaining notes are on the crystal's structure and ground state.", "Dy is calculated as trivalent, with its 4f electrons held in the core, so their moment and levels are left out. Its PAW file is pslibrary's, regenerated with an added f projector that was set by agreement with VASP.", "r²SCAN puts the magnetic metals Cr, Fe and Co too low in energy beside many of their compounds, so one that has been made can seem unstable, most of all where that element is among its competing phases.", "r²SCAN can give a metal moments that are too large, or that the real one lacks, and can choose the wrong order."], "caution": "The crystal's structure or ground state is in some doubt; see the notes after the results.", "values": {"plasma_frequency_eV": 2.17, "rms_fermi_velocity_1e5_m_per_s": 2.38, "resistivity_times_mean_free_path_1e-16_ohm_m2": 28.3, "lowest_plasma_frequency_eV": 1.86, "highest_plasma_frequency_eV": 2.69, "resistivity_times_mean_free_path_along_best_axis_1e-16_ohm_m2": 23.3, "resistivity_times_mean_free_path_along_worst_axis_1e-16_ohm_m2": 31.7, "spin_polarisation_of_current_percent": 21}, "structure": {"cell": {"a": 5.021, "c": 12.597}, "sites": [["Dy", "1a", 0, 0, 0], ["Dy", "1b", 0, 0, 0.5], ["Dy", "2e", 0, 0, 0.2642], ["Co", "2c", "1/3", "2/3", 0], ["Co", "6i", 0.5, 0, 0.1535], ["Co", "6i", 0.5, 0, 0.3851], ["B", "2d", "1/3", "2/3", 0.5], ["B", "4h", "1/3", "2/3", 0.2707]], "relaxed_in": "r²SCAN", "starting_structure": "a measured one from the Crystallography Open Database"}, "ground_state": {"method": "r²SCAN", "program": "our DFT code", "energy_above_hull_meV_per_atom": 31, "magnetic_order_without_4f_moments": "ferromagnetic", "kind_of_order_is_decided_in_this_method": false}, "notes_on_the_results": {"notes": ["The plasma frequency is 1.86 eV in the ab plane and 2.69 along c, with a root mean square of 2.17.", "The resistivity times λ is 31.7 × 10⁻¹⁶ Ω m² in the ab plane and 23.3 along c, with a harmonic mean of 28.3.", "The mean plasma frequency is 1.69 eV for the majority spin and 1.37 eV for the minority spin, which add in squares. In these sums the two spins have 0.11 and 0.26 states per eV and atom, with root-mean-square velocities of 3.41 and 1.79 × 10⁵ m/s. With one relaxation time, the current's spin polarisation is 21%, in favour of the majority spin.", "The remaining notes are on the crystal's structure and ground state.", "The magnetic order is undecided, since the lowest states are too close to rank with confidence.", "In its magnetic order, a distortion shifts atoms by up to 0.03 Å, which is averaged out in the structure that is given.", "The search for the ground state has two passes, and its times and messages cover both. That descent is used where it ends clearly lower. The competing phases had no such descent, so a magnetic one may have a lower state too, which would raise the crystal against it.", "The filling of the orbitals can lower the symmetry, and so split sites and k-points that would be equivalent. The space group, polarity and names of k-points here are those of the structure with any slight distortion averaged out. To within 0.01 Å, the relaxed atoms themselves have the space group Cmmm."]}, "run_times": {"this_property": ["Our DFT code, r²SCAN single point with band energies, 26 runs (24 atoms, 400 k-points, spin-polarised): from 80 s (bands at 238 k-points) to 8.9 min (bands at 228 k-points) on 16 vCPUs (Intel Xeon), summing to 79 min.", "BoltzTraP2, band interpolation and Boltzmann transport, 5 runs (24 atoms): from 8 s (24 bands, 62 irreducible k-points) to 61 s (26 bands, 2,376 irreducible k-points) on 4 vCPUs, summing to 1.8 min.", "Together these used 21 vCPU-hours."]}}